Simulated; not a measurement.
{"formula": "Ag3TaBr2Cl6", "space_group": "C2/m", "property": "band gap", "method": {"name": "HSE06, without phonons or spin–orbit coupling, but for the values that name the coupling", "program": "dft", "known_error": "In our tests on nine compounds of Cu with an early transition metal, HSE06 was usually too wide, by 0.3 eV on average, and in two such oxides of Ag it was within 0.25."}, "notes": ["The change that spin–orbit coupling makes to the gap is from HSE06 made self-consistent with it.", "Coordinates of k are in the reciprocal axes of the conventional cell."], "values": {"band_gap_eV": 2.16, "gap_type": "indirect", "valence_top_at": "zone-boundary point k = (1, 0, −0.5)", "conduction_bottom_at": "zone-boundary point k = (0.5, 0.5, −0.5)", "least_direct_gap_eV": 2.21, "least_direct_gap_at": "zone-boundary point k = (1, 0, −0.5)", "band_gap_with_spin_orbit_eV": 2.09, "gap_type_with_spin_orbit": "indirect, but nearly direct", "least_direct_gap_with_spin_orbit_eV": 2.11}, "structure": {"cell": {"a": 14.534, "b": 7.274, "c": 5.807, "beta": 96.16}, "sites": [["Ag", "2a", 0, 0, 0], ["Ag", "4f", 0.25, 0.25, 0.5], ["Ta", "2d", 0, 0.5, 0.5], ["Br", "4i", 0.1783, 0, 0.2141], ["Cl", "4i", 0.3816, 0, 0.7463], ["Cl", "8j", 0.0791, 0.2683, 0.7289]], "relaxed_in": "r²SCAN+rVV10", "starting_structure": "a calculated one from the Alexandria database"}, "ground_state": {"method": "r²SCAN+rVV10", "program": "dft", "energy_above_hull_meV_per_atom": 36, "band_gap_eV": 1.41, "band_gap_with_spin_orbit_eV": 1.36, "magnetic_order": "none"}, "run_times": {"this_property": ["HSE06 single point with band energies, 2 runs (12 atoms): 13 s (15 k-points, bands at 3 k-points) and 33 s (50 k-points, bands at 7 k-points) on 16 vCPUs (Intel Xeon).", "HSE06+SOC single point with band energies (12 atoms, 15 k-points, bands at 3 k-points): 83 s on 16 vCPUs (Intel Xeon).", "Together these used 34 vCPU-minutes."]}}